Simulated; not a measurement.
{"formula": "Zr2Mn2Sn", "space_group": "Cmmm", "property": "electric field gradients and quadrupole couplings", "method": {"name": "r²SCAN", "program": "dft", "known_error": "In our tests on 74 crystals, none a known magnet or with a U, 83 quadrupole couplings lay typically 10% from the measured ones, but small ones can be far off, and in four salts with nearly degenerate d orbitals Fe's Mössbauer splittings were mostly 1.6 to 3 times too large."}, "notes": ["The gradients are for atoms at rest. Vzz is the tensor's principal value of largest size. A coupling is the size of eQVzz/h, for the isotope's tabulated quadrupole moment Q (Stone, IAEA, INDC(NDS)-0833, 2021).", "Spin–orbit coupling is left out, which can move the gradients at and beside Sn. In our tests it moved some heavy elements' by next to nothing, and Bi's in Bi₂Se₃ by over half.", "The gradients are those of the magnetic state, whose order, uneven filling of the orbitals or slight distortion can give a site a gradient or an asymmetry that the structure's symmetry forbids. Where it makes a site's atoms differ, the largest is given. An NQR line leaves out the hyperfine field of that order, which would split it.", "The remaining notes are on the crystal's structure and ground state.", "r²SCAN can give a metal moments that are too large, or that the real one lacks, and can choose the wrong order.", "r²SCAN's large moments on Mn made several metals' volumes over 5% too large in our tests."], "caution": "Some of these results are doubtful; see the notes after them.", "structure": {"cell": {"a": 4.288, "b": 14.003, "c": 3.235}, "sites": [["Zr", "4i", 0, 0.1201, 0], ["Mn", "4j", 0, 0.2977, 0.5], ["Sn", "2c", 0.5, 0, 0.5]], "relaxed_in": "r²SCAN", "starting_structure": "a guess, made by putting other elements into a structure that a learned potential had relaxed, and scaling its cell"}, "values": {"sites": {"Zr": {"Vzz_1e21_V_per_m2": -5.54, "asymmetry": 0.65, "isotope": "91Zr", "quadrupole_coupling_size_MHz": 23.6, "highest_NQR_line_MHz": 6.6}, "Mn": {"Vzz_1e21_V_per_m2": -2.33, "asymmetry": 0.75, "Vzz_axis": "towards a neighbouring Mn", "isotope": "55Mn", "quadrupole_coupling_size_MHz": 18.6, "highest_NQR_line_MHz": 5.12}, "Sn": {"Vzz_1e21_V_per_m2": 15.3, "asymmetry": 0.13}}}, "ground_state": {"method": "r²SCAN", "program": "dft", "energy_above_hull_meV_per_atom": 179, "magnetic_order": "antiferromagnetic"}, "notes_on_the_results": {"notes": ["By Löwdin's projections, Mn's d orbitals hold 5.59 electrons, and dxy + dx²−y² − (dxz + dyz)/2 − dz² is −0.04, with z along the axis of Vzz. These counts move charge from anions to cations, so they compare only between sites with like neighbours, and to about 0.03 electron. A positive imbalance makes Vzz more positive, but uneven p orbitals, which aren't counted, often outweigh it.", "At Zr and Sn, a coarser mesh of k-points may change the gradient by up to a quarter, or by 0.04 × 10²¹ V/m² where it is small.", "The remaining notes are on the crystal's structure and ground state.", "Another structure of this formula, one built by analogy in space group P4/mbm, lies 69 meV per atom below the crystal.", "In its magnetic order, a distortion strains the crystal by up to 1.3% and shifts atoms by up to 0.06 Å, which is averaged out in the structure that is given."]}, "run_times": {"this_property": ["r²SCAN single point with electric field gradients, 2 runs (10 atoms, spin-polarised): 61 s (968 k-points) and 2.0 min (2,016 k-points) on 16 vCPUs (AMD EPYC).", "r²SCAN single point (10 atoms, 462 k-points, spin-polarised): 31 s on 16 vCPUs (AMD EPYC).", "Together these used 57 vCPU-minutes."]}}